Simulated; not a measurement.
{"material": "amorphous SiO₂/largely crystalline HfO₂ with an oxide layer of Ho, at 10.9×10¹⁴ cations/cm²", "family": "thinner and thicker dipole layers between amorphous silica and largely crystalline hafnia", "design": {"dopant": "Ho", "codopant": null, "share": 50, "cations": 12}, "added_cations_1e14_per_cm2": {"Ho": 10.88}, "method": "Learned potentials made this structure. NEP89 quenched the two films, and PET-MAD relaxed them, and then, with every mass set to 25 u, melted the middle of the stack at 5000 K, held it at 3200 K for 4.5 ps, cooled it to 1400 K in 9 ps and then to 100 K, and relaxed it. r²SCAN in our DFT code at 500 eV (PAW, Γ point, dipole correction) then relaxed it for up to 12 steps, towards 0.12 eV/Å. Atoms tagged 0 stayed where the potentials put them, and those tagged 2 moved as one body. The undoped stacks' and crystalline oxides' values were calculated beforehand in our DFT code, with the same PAW files. A threshold shift is the vacuum step of a blank, which is the same stack with a layer of HfO₂, less this stack's. The learned potential is poor for open 4f shells, so it melted Y in place of Ho, and only the DFT relaxation tells the two apart. There Ho is trivalent, with its 4f electrons held in the core, so their levels are left out of the gap. The blank's layer has as many cations as this one. What HSE06 adds to the blank is taken from a blank with eight. No cell was tested for whether bonds still join the silica to the hafnia.", "check_against_measurements": "At this dose the method failed its check. With La, Al and Y, mean shifts from the blank were 0.37 V off, where predicting no shift gives 0.29, though the three came out in the measured order. From the stack with no layer, which wasn't the check's zero, they were 0.20 V off. The measured values were interpolated or scaled from other doses, and the other elements and quantities are unchecked at this one. No measured shift was compared for Ho.", "limits": "There is no silicon channel, gate metal or fixed charge, and the layer was put at the interface by hand. The potentials have no explicit long-range electrostatics. PET-MAD's energies favour large dipoles more than r²SCAN's do, so it probably exaggerates differences between layers. The slab's free faces can set its gap. The melt's height is fixed by an assumed volume for each oxide, which the added thickness mostly repeats.", "note": "This is one small glass. Its step scatters from glass to glass by 0.6 to 1.2 V, depending on the layer, so only the mean of many is a prediction. A state's shares are as our DFT code divides it among the atoms, and another division would give other shares.", "caution": "Some of these results are doubtful; see the notes after them.", "zero_of_the_shifts": "The blank only adds HfO₂ to HfO₂, which should shift nothing, yet its vacuum step lies 0.41 ± 0.05 V from that of the stack with no layer, for an unknown cause. So the zero of these shifts is unsure by about that much, and those from the blank were mostly more negative than the measured ones.", "threshold_shift_of_all_cells_V": {"mean": -0.715, "standard_error": 0.075, "cells": 128, "mean_from_the_stack_with_no_layer": -0.305}, "r2SCAN": {"vacuum_step_hafnia_less_silica_eV": -1.635, "slab_gap_eV": 3.903, "highest_filled_state_shares": {"O": 0.95, "Si": 0.04, "Hf": 0.0, "Ho": 0.01}, "lowest_empty_state_shares": {"O": 0.4, "Si": 0.0, "Hf": 0.6, "Ho": 0.0}, "threshold_shift_V": -0.12, "largest_force_left_eV_per_angstrom": 0.477, "dopants": {"Ho": {"effective_coordination_number": 5.71, "oxygen_bond_angstrom": 2.253, "share_of_its_oxygens_on_Si": 0.36, "share_of_its_oxygens_on_Hf": 0.56}}, "Si_O_Si_bridges": 41, "oxygens_on_one_Si": 14, "O_O_bonds": 0}, "structure_from_the_learned_potentials": {"cell_angstrom": [10.5, 10.5, 30.0], "elements": "O Si O Si O O O O O O Si O Si O O O O Si O Si O O O Si O O Si O O O O Si Si Si O O Si O Si O O O O O O O Si Si Si O Si O Si Si O Si O O O O Si O Si Si O O O O O O Si O O Hf O O Hf Hf Hf Hf O Hf O O Hf O Hf Hf Hf Hf O Hf O O O Hf O O Hf Hf O O O O O O O O O O O Hf Hf O O O O O Hf O Hf Hf O Hf Hf O O O Hf O O O O O O O Hf O O O O O O O O O Ho Ho O Ho O O O O O Ho Ho O O O Ho O Ho Ho O Ho O O O O Ho O Ho Ho", "tags": "011100111010010010100100011001100000111000110001110100000111101111111011211212222112122221111221122112222122121211212221211211122221121111121211111111111111111111111111111111", "positions_angstrom": [[3.092, 1.121, 7.429], [7.493, 8.795, 11.092], [5.296, 6.162, 9.603], [6.759, 0.084, 13.277], [2.183, 6.984, 5.637], [3.866, 6.94, 7.678], [1.795, 2.323, 9.267], [10.47, 7.407, 10.381], [2.773, 1.234, 11.562], [9.058, 6.115, 8.347], [2.264, 10.208, 11.16], [5.565, 9.463, 7.27], [1.804, 0.98, 8.394], [0.395, 4.964, 9.645], [3.583, 2.873, 5.614], [0.832, 9.074, 6.276], [8.642, 1.272, 10.1], [8.568, 6.41, 6.836], [1.01, 9.836, 12.079], [7.041, 9.083, 7.832], [3.903, 4.361, 7.912], [8.88, 9.021, 11.893], [1.005, 6.893, 7.949], [4.42, 4.039, 6.397], [9.868, 6.897, 5.947], [7.013, 7.229, 11.39], [5.458, 3.291, 11.124], [9.535, 0.22, 5.268], [8.294, 2.97, 7.897], [10.187, 2.001, 12.454], [3.538, 9.259, 11.552], [8.001, 0.454, 5.8], [0.483, 0.132, 6.002], [3.167, 1.306, 5.823], [6.786, 10.088, 5.063], [8.024, 4.979, 6.214], [3.924, 8.31, 12.829], [4.592, 6.889, 12.224], [5.976, 2.924, 16.964], [7.524, 7.674, 7.078], [7.779, 2.079, 5.622], [0.487, 0.898, 7.449], [7.239, 8.979, 9.459], [2.539, 7.837, 13.496], [7.997, 10.326, 7.33], [5.934, 3.531, 6.604], [3.774, 6.914, 6.034], [7.991, 2.687, 9.499], [2.653, 2.53, 10.61], [4.927, 8.764, 14.029], [7.532, 3.424, 6.546], [6.41, 9.78, 11.889], [3.947, 5.738, 8.785], [5.308, 9.598, 5.673], [4.627, 8.132, 5.322], [0.841, 7.464, 6.425], [4.285, 0.281, 5.256], [5.965, 4.766, 11.618], [8.595, 3.478, 10.888], [1.997, 10.289, 9.526], [8.837, 1.991, 11.588], [4.343, 5.45, 5.569], [10.441, 6.456, 9.124], [5.709, 6.295, 11.164], [5.154, 2.54, 12.497], [4.049, 3.25, 10.313], [1.754, 3.609, 11.374], [2.841, 5.724, 9.932], [4.901, 3.036, 15.777], [1.712, 0.873, 5.191], [1.588, 5.098, 10.7], [5.387, 3.056, 18.551], [3.687, 3.148, 22.931], [4.045, 2.226, 14.19], [1.374, 5.801, 12.101], [8.887, 8.395, 24.885], [1.199, 8.306, 19.486], [10.184, 3.144, 24.513], [2.273, 8.396, 23.412], [4.936, 3.144, 24.515], [6.408, 10.144, 23.123], [6.433, 1.306, 19.299], [5.041, 1.509, 20.798], [8.936, 6.643, 22.928], [8.837, 10.126, 20.837], [8.887, 1.397, 24.885], [10.184, 6.643, 24.513], [10.185, 10.143, 24.514], [7.521, 1.394, 23.41], [3.696, 6.985, 17.236], [7.696, 8.396, 21.274], [3.936, 3.243, 20.815], [2.101, 6.002, 16.578], [8.936, 10.143, 22.928], [3.638, 8.397, 24.889], [9.045, 2.959, 20.835], [0.107, 8.991, 14.8], [3.638, 4.901, 24.889], [2.272, 4.897, 23.414], [3.941, 6.617, 20.75], [6.504, 1.357, 17.104], [0.828, 4.894, 24.936], [3.638, 1.397, 24.888], [8.888, 4.896, 24.886], [1.159, 6.646, 23.124], [0.23, 8.74, 17.759], [8.938, 3.144, 22.927], [6.081, 8.393, 24.933], [0.37, 3.468, 20.315], [6.409, 3.144, 23.124], [2.608, 3.649, 14.033], [4.935, 10.143, 24.514], [1.347, 1.614, 19.584], [10.164, 1.106, 20.576], [6.08, 1.394, 24.936], [8.477, 7.11, 15.742], [1.159, 3.144, 23.126], [1.159, 10.146, 23.125], [7.522, 4.894, 23.41], [0.002, 4.42, 17.868], [2.271, 1.395, 23.414], [8.98, 6.797, 20.784], [3.264, 8.869, 16.901], [7.521, 8.395, 23.41], [3.834, 10.147, 20.71], [4.951, 8.39, 20.782], [8.04, 2.804, 19.137], [3.687, 10.145, 22.93], [4.935, 6.643, 24.514], [6.408, 6.644, 23.123], [3.688, 6.647, 22.929], [2.681, 3.21, 19.211], [7.668, 1.361, 21.275], [0.83, 8.394, 24.937], [10.177, 8.654, 20.71], [2.572, 1.444, 21.296], [1.347, 4.853, 19.21], [2.574, 4.955, 21.228], [0.226, 6.385, 19.925], [0.83, 1.393, 24.937], [2.486, 8.337, 21.245], [6.08, 4.893, 24.935], [5.145, 4.87, 20.754], [0.546, 5.997, 14.264], [2.596, 6.72, 19.123], [5.06, 10.29, 18.96], [0.388, 7.71, 12.565], [4.937, 10.219, 16.112], [9.882, 3.79, 15.254], [0.501, 3.908, 13.403], [6.416, 2.732, 9.903], [3.087, 0.784, 15.254], [2.204, 10.174, 19.417], [0.758, 1.442, 17.73], [5.108, 6.57, 18.728], [2.785, 5.86, 14.394], [9.404, 2.586, 16.918], [8.134, 4.864, 21.105], [6.393, 8.662, 16.754], [4.665, 6.364, 15.611], [9.764, 0.001, 13.517], [7.657, 9.648, 14.308], [6.491, 7.41, 14.934], [6.391, 8.415, 19.071], [7.84, 1.266, 12.709], [8.822, 9.175, 16.359], [9.667, 0.694, 15.745], [7.163, 4.016, 16.934], [7.822, 10.219, 19.095], [5.633, 0.762, 14.212], [6.745, 4.887, 19.066], [7.918, 6.76, 19.124], [10.226, 5.84, 16.165], [1.371, 10.202, 16.327]]}, "structure_after_r2SCAN": {"cell_angstrom": [10.5, 10.5, 30.0], "elements": "O Si O Si O O O O O O Si O Si O O O O Si O Si O O O Si O O Si O O O O Si Si Si O O Si O Si O O O O O O O Si Si Si O Si O Si Si O Si O O O O Si O Si Si O O O O O O Si O O Hf O O Hf Hf Hf Hf O Hf O O Hf O Hf Hf Hf Hf O Hf O O O Hf O O Hf Hf O O O O O O O O O O O Hf Hf O O O O O Hf O Hf Hf O Hf Hf O O O Hf O O O O O O O Hf O O O O O O O O O Ho Ho O Ho O O O O O Ho Ho O O O Ho O Ho Ho O Ho O O O O Ho O Ho Ho", "tags": "011100111010010010100100011001100000111000110001110100000111101111111011211212222112122221111221122112222122121211212221211211122221121111121211111111111111111111111111111111", "positions_angstrom": [[3.092, 1.121, 7.429], [7.474, 8.786, 11.037], [5.337, 6.152, 9.544], [6.797, 0.133, 13.146], [2.183, 6.984, 5.637], [3.866, 6.94, 7.678], [1.777, 2.314, 9.255], [10.491, 7.309, 10.396], [2.796, 1.164, 11.49], [9.058, 6.115, 8.347], [2.256, 10.143, 11.068], [5.565, 9.463, 7.27], [1.804, 0.98, 8.394], [0.444, 4.915, 9.58], [3.583, 2.873, 5.614], [0.832, 9.074, 6.276], [8.611, 1.247, 10.008], [8.568, 6.41, 6.836], [1.027, 9.727, 11.991], [7.041, 9.083, 7.832], [3.903, 4.361, 7.912], [8.88, 8.97, 11.774], [1.005, 6.893, 7.949], [4.42, 4.039, 6.397], [9.868, 6.897, 5.947], [6.973, 7.233, 11.458], [5.473, 3.273, 11.02], [9.535, 0.22, 5.268], [8.294, 2.97, 7.897], [10.307, 1.865, 12.193], [3.5, 9.145, 11.392], [8.001, 0.454, 5.8], [0.483, 0.132, 6.002], [3.167, 1.306, 5.823], [6.786, 10.088, 5.063], [8.024, 4.979, 6.214], [3.824, 8.241, 12.706], [4.579, 6.852, 12.143], [6.246, 3.016, 16.502], [7.524, 7.674, 7.078], [7.779, 2.079, 5.622], [0.487, 0.898, 7.449], [7.214, 8.916, 9.432], [2.473, 7.712, 13.39], [7.997, 10.326, 7.33], [5.934, 3.531, 6.604], [3.774, 6.914, 6.034], [7.986, 2.675, 9.453], [2.684, 2.483, 10.562], [4.812, 8.858, 13.816], [7.532, 3.424, 6.546], [6.424, 9.831, 11.767], [3.947, 5.738, 8.785], [5.308, 9.598, 5.673], [4.627, 8.132, 5.322], [0.841, 7.464, 6.425], [4.285, 0.281, 5.256], [5.977, 4.742, 11.55], [8.616, 3.465, 10.822], [1.974, 10.251, 9.459], [8.892, 1.97, 11.47], [4.343, 5.45, 5.569], [10.454, 6.413, 9.105], [5.701, 6.266, 11.108], [5.204, 2.463, 12.353], [4.056, 3.228, 10.236], [1.818, 3.584, 11.317], [2.875, 5.749, 9.972], [5.015, 3.096, 15.494], [1.712, 0.873, 5.191], [1.599, 5.075, 10.674], [5.743, 3.054, 18.13], [4.086, 3.094, 22.196], [4.085, 2.168, 14.022], [1.304, 5.68, 12.119], [9.287, 8.341, 24.151], [1.636, 8.259, 18.794], [10.583, 3.09, 23.779], [2.672, 8.342, 22.678], [5.335, 3.09, 23.781], [6.807, 10.09, 22.389], [6.838, 1.247, 18.71], [5.42, 1.406, 20.166], [9.336, 6.589, 22.193], [9.289, 10.032, 20.094], [9.286, 1.343, 24.151], [10.583, 6.589, 23.779], [10.585, 10.089, 23.78], [7.92, 1.34, 22.675], [4.234, 6.924, 16.736], [8.103, 8.324, 20.519], [4.319, 3.191, 20.056], [2.696, 5.574, 16.456], [9.335, 10.089, 22.194], [4.037, 8.343, 24.154], [9.519, 2.906, 20.127], [0.1, 8.799, 14.442], [4.037, 4.847, 24.155], [2.671, 4.843, 22.679], [4.332, 6.509, 20.106], [6.954, 1.522, 16.57], [1.228, 4.84, 24.201], [4.037, 1.343, 24.154], [9.287, 4.842, 24.152], [1.558, 6.592, 22.39], [0.386, 8.773, 17.301], [9.337, 3.09, 22.193], [6.48, 8.339, 24.199], [0.764, 3.427, 19.49], [6.809, 3.09, 22.39], [2.565, 3.496, 13.909], [5.335, 10.089, 23.78], [1.736, 1.613, 18.865], [10.568, 1.052, 19.89], [6.479, 1.34, 24.202], [8.365, 7.067, 15.039], [1.558, 3.09, 22.392], [1.558, 10.092, 22.391], [7.922, 4.84, 22.676], [0.208, 4.242, 17.107], [2.67, 1.342, 22.68], [9.462, 6.742, 20.023], [3.318, 8.666, 16.477], [7.92, 8.341, 22.676], [4.185, 10.109, 20.018], [5.309, 8.369, 20.125], [8.41, 2.765, 18.494], [4.086, 10.091, 22.196], [5.334, 6.589, 23.779], [6.807, 6.59, 22.389], [4.087, 6.593, 22.195], [3.06, 3.155, 18.437], [8.075, 1.252, 20.541], [1.229, 8.34, 24.203], [10.62, 8.543, 20.101], [2.952, 1.424, 20.571], [1.745, 4.83, 18.164], [2.994, 4.875, 20.507], [0.628, 6.32, 19.032], [1.229, 1.34, 24.203], [2.851, 8.362, 20.568], [6.479, 4.839, 24.201], [5.567, 4.792, 20.24], [0.486, 5.722, 14.383], [3.044, 6.754, 18.544], [5.431, 10.259, 18.237], [0.351, 7.586, 12.569], [4.985, 10.088, 15.866], [9.516, 3.368, 14.696], [0.524, 3.755, 13.226], [6.411, 2.75, 9.793], [3.205, 0.677, 15.005], [2.584, 10.165, 18.706], [1.017, 1.355, 17.074], [5.539, 6.432, 18.269], [2.706, 5.674, 14.278], [9.55, 2.224, 16.485], [8.58, 4.827, 20.403], [6.124, 8.249, 16.33], [4.783, 6.242, 14.956], [9.783, -0.08, 13.231], [7.636, 9.616, 14.129], [6.448, 7.42, 14.222], [6.74, 8.328, 18.526], [7.911, 1.275, 12.611], [8.998, 8.931, 15.942], [9.797, 0.429, 15.375], [7.333, 4.228, 16.439], [8.198, 10.111, 18.352], [5.701, 0.783, 14.101], [7.115, 4.854, 18.62], [8.342, 6.71, 18.372], [9.387, 5.285, 15.686], [1.487, 10.022, 15.837]]}, "notes_on_the_results": {"known_limit": "Where our DFT code holds a lanthanide's 4f shell in the core, it uses pslibrary's PAW files with an added f projector. That projector was set by agreement with VASP, so a repeat in VASP isn't wholly independent. "}, "run_times": ["melt and quench of 2 cells with the learned potential PET-MAD, 64 runs (174 atoms): 2,765 to 5,926 s each on 4 vCPUs (AMD EPYC, Intel Xeon).", "r²SCAN relaxation in our DFT code, 128 runs (174 atoms): 174 to 1,104 s each on 16 vCPUs (AMD EPYC, Intel Xeon).", "HSE06 single point in our DFT code, 4 runs (174 atoms): 585 to 1,023 s each on 16 vCPUs (AMD EPYC, Intel Xeon)."]}